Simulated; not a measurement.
{"formula": "MgZrNiRh", "space_group": "F-43m", "property": "Bader charges", "method": {"name": "r²SCAN, with Bader's analysis of the density", "program": "our DFT code", "known_error": "In our tests on over 100 crystals, our DFT code's and VASP's mean charges of an element differed by 0.01 e in the median, and by about 0.3 e at most, in perchlorates, where our DFT code's match a calculation with all the electrons."}, "notes": ["A Bader charge is not an oxidation state: in a salt it's usually smaller, and in an alloy it also counts how the atoms share the space.", "Our own script averages the atoms' charges, and gives any maximum of the density on a bond between two like atoms of a non-metal or metalloid to those atoms.", "Electrons between the atoms, as in an electride, count as an atom's unless the density has a maximum there."], "values": {"mean_charges_e": {"Mg": 1.57, "Zr": 1.55, "Ni": -1.16, "Rh": -1.96}, "mean_basin_volumes_Å3": {"Mg": 5.3, "Zr": 13.6, "Ni": 18.7, "Rh": 25.0}}, "structure": {"cell": {"a": 6.305}, "sites": [["Mg", "4a", 0, 0, 0], ["Zr", "4b", 0.5, 0.5, 0.5], ["Ni", "4c", 0.25, 0.25, 0.25], ["Rh", "4d", 0.75, 0.75, 0.75]], "relaxed_in": "r²SCAN", "starting_structure": "a calculated one from the Alexandria database"}, "ground_state": {"method": "r²SCAN", "program": "our DFT code", "energy_above_hull_meV_per_atom": 59, "magnetic_order": "none"}, "run_times": {"this_property": ["Our DFT code, r²SCAN single point with Bader charges (4 atoms, 3,456 k-points): 16 s on 4 vCPUs (AMD EPYC)."]}}